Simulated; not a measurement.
{"subject": "Diffusion of one V adatom on bare ZrN(100)", "series": ["Adatoms on bare ZrN(100), in which the adatom changes", "V adatoms on bare faces of compounds and semiconductors, in which the substrate changes"], "substrate": "The cell has Zr₃₆N₃₆ and one adatom, in 9.71 × 9.71 Å at 90°, and is 22.4 Å high. The slab was cut from the bulk crystal, with 4 atomic layers. The lowest 2 are held at the bulk's places. Its lattice constants are r²SCAN+rVV10's. The clean slab was relaxed in each semilocal method, also from one random shake, which found nothing lower by over 0.02 eV.", "method": {"r²SCAN+rVV10": "Plane-wave PAW in the DFT code, with a cutoff of 510 eV (the middle of a smooth one), 3 × 3 k-points centred on Γ, Gaussian smearing of 0.15 eV extrapolated to zero, and a dipole correction. Spin is collinear, with a free moment. Each site and saddle is converged to 0.03 eV/Å on DFT's own forces, and each saddle's DFT curvature along its path is negative or nearly zero, unless a doubt says otherwise. Forces had an SCF tolerance of 1e-6 eV an atom, which is looser than the default. Each energy had the default, and the program's search for lower electronic states.", "rev-vdW-DF2": "Converged in the same way in the same cell, with a cutoff of 510 eV. Its points began at r²SCAN+rVV10's, and it had no search of its own for other sites or paths.", "RPBE": "Converged in the same way in the same cell, with a cutoff of 510 eV. Its points began at r²SCAN+rVV10's, and it had no search of its own for other sites or paths.", "search": "The learned potential PET-OMat-S v1.0.0, corrected to this case's 23 r²SCAN+rVV10 points, proposed the structures. From 6 unlike places it found 2 sites and traced 1 path between sites. Exchange with the surface's atoms isn't covered. Every energy here is DFT's, but which sites a saddle joins, and the stability of each point in other directions, rest on that corrected potential.", "left_out": "The energies have no zero-point or thermal part, and no spin–orbit coupling. The cell is neutral, and the surface has no defects but those named."}, "known_errors": ["Against 87 measured barriers on flat faces, mostly of metals, r²SCAN+rVV10's median error is 26% (0.08 eV), more often too high than too low, which misses our mark of 20%. Between cases that share an adatom or a substrate and differ by over 0.1 eV, it has the right order in 169 of 186 pairs, with a mean error of 47% of the mean difference. The measurements have errors too, and those of different laboratories sometimes differ severalfold. Only 9 of them aren't on metals (Ge(001), Si(001), TiO2(110), graphene), and there the median error is 31% (0.09 eV), or 26% in PBEsol.", "Against 26 measured adsorption energies of metal atoms, nearly all on metals, r²SCAN+rVV10's median error is 26% (0.53 eV; always guessing the measured median gives 15%), and it binds too strongly in 21. That misses our mark of 10%.", "A harder search from other starts, begun on another potential, was made for 19 random cases of this sort (4 slower ones, on the less symmetric faces above all, had not ended, and may do worse). It changed 1 of 18 barriers by over 0.03 eV (+0.12 eV), and 3 more had a value in only one of the searches. Rearranged structures are only met by chance, and it met one over 0.1 eV below the usual search's lowest in 4 of those cases. In one its lowest site was 0.1 eV (3%) lower.", "Thicker or wider slabs of this sort weren't tried with an adatom."], "meanings": "An adsorption energy is from the clean slab and the free atom, and is negative where the atom binds. A barrier for hopping is the highest saddle on the lowest route that was found from the adatom's lowest site to a copy of it, less that site's energy. A structure counts as rearranged, and not as a site, if an atom of the slab has left its place, or if the adatom lies over 2 Å below where it would touch the slab from above (by covalent radii).", "doubts": ["Some of these results are doubtful; see the notes after them."], "energies_eV": {"barrier for hopping, in the easiest direction": {"r²SCAN+rVV10": 1.127, "rev-vdW-DF2": 1.081, "RPBE": 1.113}, "adsorption energy": {"r²SCAN+rVV10": -2.792, "rev-vdW-DF2": -3.139, "RPBE": -2.447}}, "agreement_between_methods": ["The barrier for hopping spans 0.046 eV among these 3 methods, or 4% of their mean size.", "The adsorption energy spans 0.692 eV among these 3 methods, or 25% of their mean size.", "They agree on the sign of each energy that more than one of them gives."], "rates_per_second": {"about": "At 25, 100, 250 and 400 °C, for crossing one copy of that saddle from the site that its barrier counts from, by transition-state theory with no tunnelling or recrossing. Every method takes r²SCAN+rVV10's prefactors, which treat the adatom alone, on a held slab, as a quantum harmonic oscillator. The prefactors haven't been checked against measurements, and an error of 0.1 eV in a barrier changes a rate 49-fold at 25 °C and 5.6-fold at 400 °C.", "hopping, in the easiest direction": {"prefactor": "2.2e12, 2.2e12, 2.2e12, 2.2e12 (from vibrations of 2.8, 2.9 and 6.9 THz at the site, and 5.1 and 5.2 THz across the saddle)", "r²SCAN+rVV10": "1.9e-7, 1.3e-3, 3.0e1, 7.9e3", "rev-vdW-DF2": "1.2e-6, 5.4e-3, 8.3e1, 1.7e4", "RPBE": "3.3e-7, 2.0e-3, 4.1e1, 1.0e4", "fastest_over_slowest": "6, 4.2, 2.8, 2.2"}}, "routes_in_r²SCAN+rVV10": {"barrier for hopping, in the easiest direction": "Routes of this height span the whole plane. On the corrected potential one of them has 1 move, of 3.2 Å, and advances by (-3.2, 0.0) Å."}, "sites_and_saddles_in_r²SCAN+rVV10": {"lowest site": {"nearest_neighbours_A": "1 N at 1.98, 3 Zr at 3.02, 1 Zr at 3.03", "height_over_the_clean_slab's_outermost_atom_A": 1.86, "most_displaced_atom_of_the_slab": "N, by 0.11 Å", "adatom's_Bader_charge_e": -0.1, "adatom's_Hirshfeld_moment_muB": 3.02, "cell's_moment_muB": 4.09, "change_in_the_work_function_eV": 0.55, "atoms_around_the_adatom_A": "V 0.00 0.00 0.00; N 0.00 0.00 -1.98; Zr -1.64 -1.64 -1.93; Zr 1.64 -1.64 -1.93; Zr -1.64 1.65 -1.93; Zr 1.64 1.65 -1.93; N 0.00 -3.26 -1.92; N -3.27 0.00 -1.92; N 3.27 0.00 -1.92; N 0.00 3.27 -1.92; Zr 0.00 0.00 -4.15"}, "saddle of the hop": {"energy_over_the_lowest_site_eV": 1.127, "nearest_neighbours_A": "1 N at 2.28, 1 N at 2.29, 1 Zr at 2.60, 1 Zr at 2.61", "height_over_the_clean_slab's_outermost_atom_A": 1.78, "most_displaced_atom_of_the_slab": "Zr, by 0.15 Å", "adatom's_Bader_charge_e": 0.24, "adatom's_Hirshfeld_moment_muB": 2.69, "cell's_moment_muB": 3.25, "change_in_the_work_function_eV": 0.54, "adatom's_rough_share_of_the_motion_along_the_path": 0.96, "atoms_around_the_adatom_A": "V 0.00 0.00 0.00; N 1.55 -0.01 -1.67; N -1.56 -0.01 -1.67; Zr 0.00 1.75 -1.92; Zr 0.00 -1.78 -1.91; N 1.64 3.25 -1.81; N -1.64 3.25 -1.81; Zr 3.24 1.60 -1.90; Zr -3.24 1.60 -1.90; Zr 3.24 -1.63 -1.89; Zr -3.24 -1.63 -1.89; N 1.64 -3.28 -1.81; N -1.64 -3.28 -1.81"}}, "clean_surface": {"work_function_eV": {"r²SCAN+rVV10": 2.27, "rev-vdW-DF2": 2.72, "RPBE": 2.16}, "top_layer's_d_band_centre_from_the_Fermi_level_eV": {"r²SCAN+rVV10": {"Zr": 1.39}}}, "free_atom": {"moment_muB": {"r²SCAN+rVV10": 5.0, "rev-vdW-DF2": 5.0, "RPBE": 5.0}, "has_fractional_occupations_in": ["rev-vdW-DF2"], "note": "Each is that method's lowest state, while the real atom has 3 unpaired electrons (by ASE's table)."}, "notes_on_the_results": {"doubts": ["The search in r²SCAN+rVV10 ended with a site or path that DFT hadn't converged and that might change a barrier.", "For the lowest site, saddle of the hop and clean slab, the program warned in r²SCAN+rVV10 that some electron density remains in the middle of the vacuum.", "For the lowest site, saddle of the hop and clean slab, the program warned in rev-vdW-DF2 that some electron density remains in the middle of the vacuum.", "For the lowest site, saddle of the hop and clean slab, the program warned in RPBE that some electron density remains in the middle of the vacuum."]}, "run_times": ["r²SCAN+rVV10 relaxation of a clean slab (72 atoms): 314 s on 16 vCPUs (AMD EPYC).", "search for sites and paths on the learned potential PET-OMat-S v1.0.0 (73 atoms): 120 s on 8 vCPUs (AMD EPYC).", "r²SCAN+rVV10 single points that steer the search in the DFT code, 2 runs (73 atoms): 19 to 24 s each on one H100.", "search for sites and paths on the learned potential PET-OMat-S v1.0.0, corrected to the DFT points so far, 3 runs (73 atoms): 78 to 153 s each on 8 vCPUs (AMD EPYC, Intel Xeon).", "r²SCAN+rVV10 points that settle a minimum, and its search for lower states, in the DFT code (73 atoms): 61 s on one H100.", "r²SCAN+rVV10 points that settle a saddle, and its search for lower states, in the DFT code, 2 runs (73 atoms): 168 to 253 s each on one H100.", "r²SCAN+rVV10 single point of a clean slab, with the search for lower states, in the DFT code (72 atoms): 300 s on 16 vCPUs (AMD EPYC).", "r²SCAN+rVV10 states of a free atom in the DFT code (1 atoms): 96 s on 8 vCPUs (AMD EPYC).", "r²SCAN+rVV10 single points for the adatom's vibrations in the DFT code, 2 runs (73 atoms): 52 to 58 s each on one H100.", "rev-vdW-DF2 relaxation of a clean slab, 2 runs (72 atoms): 18 to 188 s each on 16 vCPUs (AMD EPYC).", "rev-vdW-DF2 single point of a clean slab, with the search for lower states, in the DFT code (72 atoms): 168 s on 16 vCPUs (AMD EPYC).", "rev-vdW-DF2 states of a free atom in the DFT code (1 atoms): 82 s on 8 vCPUs (AMD EPYC).", "rev-vdW-DF2 points that settle a minimum, and its search for lower states, in the DFT code (73 atoms): 40 s on one H100.", "rev-vdW-DF2 points that settle a saddle, and its search for lower states, in the DFT code (73 atoms): 61 s on one H100.", "RPBE relaxation of a clean slab, 2 runs (72 atoms): 15 to 161 s each on 16 vCPUs (AMD EPYC).", "RPBE single point of a clean slab, with the search for lower states, in the DFT code (72 atoms): 232 s on 16 vCPUs (AMD EPYC).", "RPBE states of a free atom in the DFT code (1 atoms): 34 s on 8 vCPUs (AMD EPYC).", "RPBE points that settle a minimum, and its search for lower states, in the DFT code (73 atoms): 37 s on one H100.", "RPBE points that settle a saddle, and its search for lower states, in the DFT code (73 atoms): 40 s on one H100."]}